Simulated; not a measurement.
{"formula": "LuAgOTe", "space_group": "P4/nmm", "property": "refractive index and optical absorption", "method": {"name": "r²SCAN by independent particles, moved to HSE06's gap, without excitons, local fields, phonons or spin–orbit coupling", "program": "dft", "known_error": "In our tests on 54 crystals with direct gaps over 1.2 eV, it missed the refractive index measured below the gap by 3% on average, while Abbe numbers were about a quarter too high, and absorption near the edge was often only half the measured."}, "notes": ["If p, d or f levels of Te form a band edge, spin–orbit coupling mixes them, which can shrink the spread between polarisations.", "r²SCAN puts lutetium's filled 4f level too high, so it may form the valence top here or mix into it, where a real crystal's doesn't.", "The onsets share the error of HSE06's gap. In our tests on 80 compounds of Cu or Ag, HSE06 missed the measured gap by 0.35 eV on average, and was usually too narrow.", "The remaining notes are on the crystal's structure and ground state.", "r²SCAN puts Cu's and Ag's filled d levels too high, so such a compound's gap is typically 0.6 to 1.1 eV too narrow, and can close.", "With spin–orbit coupling a gap in r²SCAN is usually too narrow, so it needn't be nearer the real one than the gap without."], "caution": "Some of these results are doubtful; see the notes after them.", "structure": {"origin_choice": 2, "cell": {"a": 3.974, "c": 10}, "sites": [["Ag", "2a", 0.75, 0.25, 0], ["Lu", "2c", 0.25, 0.25, 0.398], ["O", "2b", 0.75, 0.25, 0.5], ["Te", "2c", 0.25, 0.25, 0.7861]], "relaxed_in": "r²SCAN", "starting_structure": "a calculated one from the Alexandria database"}, "values": {"refractive_index_at_long_wavelengths": 2.85, "electronic_permittivity": 8.1, "refractive_index_at_589_nm": 3.29, "refractive_index_at_589_nm_by_polarisation": {"across c": 3.33, "along c": 3.21}, "birefringence_at_long_wavelengths": 0.093, "birefringence_at_589_nm": 0.128, "abbe_number": null, "onset_of_direct_absorption_at_1_per_μm_eV": 2.0, "onset_above_band_gap_eV": 0.22, "onset_of_direct_absorption_at_10_per_μm_eV": 2.57, "direct_absorption_at_589_nm_per_μm": 2.2, "efficiency_of_an_ideal_solar_cell_0.5_μm_thick_by_direct_absorption_percent": 19.8}, "ground_state": {"method": "r²SCAN", "program": "dft", "energy_above_hull_meV_per_atom": 64, "magnetic_order": "none"}, "notes_on_the_results": {"notes": ["Every transition is moved up by 0.34 eV, which makes the least direct gap 1.94 eV, as in HSE06. The band gap in HSE06 is 1.79 eV, and without phonons nothing is absorbed between the two.", "The transition across r²SCAN's least direct gap, at Γ, is allowed: its Kane energy 2|p|²/m is 4.35 eV, as a mean over polarisations (6.5 across c and 0.00 along c). That is summed over the 2 transitions within about 0.03 eV of the lowest.", "Some polarisation reaches 1 per μm at 1.97 eV, and at 2.59 eV all of them do, a spread of 0.61 eV. By axis, it is first reached at 1.97 eV across c and 2.59 eV along c.", "Up to 9 eV, the mean ε₂, smoothed by 0.1 eV, has peaks of 2.7 at 2.7 eV, 18 at 4.7 eV and 11 at 5.5 eV.", "Light of 589 nm lies above the direct gap, so the index there is the real part of a complex one, which we haven't tested and which can change fast with the wavelength. The mean index rises by 0.1666 from 656 to 486 nm, for an Abbe number of 13.8, which doesn't count, since the crystal absorbs at or near those wavelengths.", "Sunlight (AM1.5G) offers 20.0 mA/cm² above the band gap of 1.79 eV, of which a film 500 nm thick on a mirror, with no reflection at its front, absorbs 14.5 by direct transitions. With only the radiative loss of a perfect absorber with that gap, a film's efficiency would be 19.8%.", "Spin–orbit coupling, which is left out, narrows the least direct gap by 0.29 eV, and may move the onsets by as much. The absorption at 589 nm could then be much stronger."]}, "run_times": {"this_property": ["HSE06 single point with band energies (8 atoms, 147 k-points, bands at 9 k-points): 14 s on 16 vCPUs (AMD EPYC).", "r²SCAN single point with independent-particle optics (8 atoms, 100 k-points, 50-point k-mesh for the optics, 108 bands, k·p interpolation between the k-points): 27 s on 4 vCPUs (AMD EPYC).", "r²SCAN single point with independent-particle optics (8 atoms, 100 k-points, 1 k-point for the optics, 24 empty bands): 8 s on 4 vCPUs (AMD EPYC).", "Together these used 6.1 vCPU-minutes."]}}